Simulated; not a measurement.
{"formula": "SrHfN2", "space_group": "R-3m", "property": "band gap under pressure", "method": {"name": "r²SCAN, from cells of slightly less and more volume with the shape and atoms relaxed, at 0 K", "program": "dft", "known_error": "In our tests of r²SCAN on nine mostly stiff crystals without moments, the gap's dE/d ln V was on average 1.0 eV from the measured one and its dE/dP 7 meV per GPa, though a soft crystal's error per GPa can be many times that."}, "notes": ["The slopes leave out spin–orbit coupling, which can change them.", "The remaining notes are on the crystal's structure and ground state.", "A real form can lie above another if it is made at high pressure or temperature. DFT can also misrank two forms, as r²SCAN puts rutile above anatase, and hcp Co above bcc."], "caution": "The crystal's structure or ground state is in some doubt; see the notes after the results.", "structure": {"cell": {"a": 3.341, "c": 17.712}, "sites": [["Sr", "3a", 0, 0, 0], ["Hf", "3b", 0, 0, 0.5], ["N", "6c", 0, 0, 0.2328]], "relaxed_in": "r²SCAN", "starting_structure": "a calculated one from the Materials Project"}, "values": {"gap_slope_with_pressure_meV_per_GPa": -10.6, "gap_slope_with_log_volume_eV": 1.77, "least_direct_gap_slope_with_log_volume_eV": 2.05, "hydrostatic_bulk_modulus_GPa": 168}, "ground_state": {"method": "r²SCAN", "program": "dft", "energy_above_hull_meV_per_atom": 17, "band_gap_eV": 0.63, "band_gap_with_spin_orbit_eV": 0.59, "magnetic_order": "none"}, "notes_on_the_results": {"notes": ["With 2% less and more volume (steps of 0.02 in ln V), and the shape and atoms relaxed, the pressure changes by +3.49 and −3.21 GPa, which is a bulk modulus of 168 GPa. Each 1% of volume changes a by 0.34% and c by 0.31%.", "The r²SCAN gap changes by −37 meV when squeezed and by +34 meV when stretched, so dE/d ln V is 1.77 eV and dE/dP is −10.6 meV per GPa.", "The least direct gap changes by −43 meV when squeezed and by +39 meV when stretched, so its dE/d ln V is 2.05 eV and its dE/dP is −12.3 meV per GPa.", "The remaining notes are on the crystal's structure and ground state.", "The crystal lies 17 meV per atom above another structure of this formula, one from the Materials Project in space group P4/nmm.", "At its size, the gap in r²SCAN is typically 20 to 40% too narrow, by our tests, and can be under half the real one."]}, "run_times": {"this_property": ["r²SCAN relaxation in a fixed cell, 5 runs (4 atoms, 864 k-points): from 8 s (1 step) to 13 s (3 steps) on 4 vCPUs (AMD EPYC), summing to 52 s.", "r²SCAN single point with band energies, 3 runs (4 atoms, 400 k-points, bands at 59 k-points): 6 to 7 s each on 4 vCPUs (AMD EPYC), summing to 19 s.", "Together these used 4.7 vCPU-minutes."]}}